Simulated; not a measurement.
{"formula": "TaO(PO4)", "space_group": "Cc", "property": "spin–orbit splittings at the band edges", "method": {"name": "r²SCAN with spin–orbit coupling", "program": "dft", "known_error": "In our tests on 11 semiconductors with no atom heavier than tellurium, r²SCAN's split-off energies were typically 5% under the measured ones (in Carrier and Wei, arXiv:cond-mat/0403409), while its gaps are usually too narrow, and its spin splittings have had only one test against measurement (Sakano et al., arXiv:1205.3005)."}, "notes": ["The bands, and so the gap, were made self-consistent with spin–orbit coupling, with no atom moved.", "Coordinates of k are in the reciprocal axes of the conventional cell.", "The remaining notes are on the crystal's structure and ground state.", "In a wide-gap oxide of Ti, V, Nb, Ta, Mo or W, the gap in r²SCAN is typically 0 to 15% below the measured edge of absorption, by our tests."], "caution": "The crystal's structure or ground state is in some doubt; see the notes after the results.", "structure": {"cell": {"a": 7.442, "b": 7.404, "c": 7.486, "beta": 120.39}, "sites": [["Ta", "4a", 0, 0.247, 0], ["P", "4a", 0.2432, 0.3734, 0.7435], ["O", "4a", 0.0731, 0.4941, 0.5761], ["O", "4a", 0.149, 0.2538, 0.8406], ["O", "4a", 0.2447, 0.1791, 0.2448], ["O", "4a", 0.337, 0.2547, 0.6453], ["O", "4a", 0.4144, 0.4925, 0.9125]], "relaxed_in": "r²SCAN", "starting_structure": "a calculated one from the Open Quantum Materials Database"}, "values": {"r²SCAN_gap_without_the_coupling_eV": 4.21, "r²SCAN_gap_with_the_coupling_eV": 4.15, "valence_top_at": "near k = (0.42, 0.31, −0.59)", "conduction_bottom_at": "zone-boundary point k = (0.5, 0.5, −0.5)", "valence_spin_splitting_meV": 1, "conduction_spin_splitting_meV": 0, "conduction_spin_splitting_coefficient_α_eV_Å": "under 0.05"}, "ground_state": {"method": "r²SCAN", "program": "dft", "energy_above_hull_meV_per_atom": 20, "magnetic_order": "none"}, "notes_on_the_results": {"notes": ["Without the coupling, neither edge is a threefold level that lies clear of the other bands, so no split-off energy is given.", "Spins at the valence edge: the band's two branches lie within 1 meV of each other. The edge is a valley away from the k-points at which time reversal makes them meet, so it has no linear coefficient.", "Spins at the conduction edge: the band's two branches lie within 1 meV of each other. Near the zone-boundary point k = (0.5, 0.5, −0.5) they have no splitting that is linear in k, or one with a coefficient under 0.05 eV Å. The fit gives about 0.031, which is too small to be resolved here.", "The remaining notes are on the crystal's structure and ground state.", "The crystal lies 20 meV per atom above another structure of this formula, one from the Materials Project in space group Pnma."]}, "run_times": {"this_property": ["r²SCAN+SOC single point with band energies (14 atoms, 54 k-points, with a search for the band edges over many further k-points): 29 s on 16 vCPUs (AMD EPYC)."]}}